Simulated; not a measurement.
{"formula": "BaGeOF4", "space_group": "Pbcm", "property": "point defect", "of": {"defect": "O vacancy"}, "method": {"name": "HSE06 supercell at one k-point, with the atoms held where r²SCAN left them after a search in PBEsol, and corrected for its size", "program": "VASP 6.6.1, with our DFT code for the band gap and the permittivities, and pydefect 0.10.1 for the correction", "known_error": "Seven anion vacancies' levels were 0.5 eV from measured ones on average."}, "notes": ["Charges from +2 to −2 were calculated, in a supercell of 112 atoms whose images lie 10.7 Å apart. There, at one mean-value k-point, away from Γ, VASP relaxed 14 defect structures with PBEsol, and then, with r²SCAN, the best at each charge that the defect held. A relaxation stops, often at its first step in the second functional, once it is predicted to gain under 4 meV more in the first or 8 meV in the second, and that gain is counted. One that runs out of steps may have up to 50 meV left. The size correction (after Kumagai and Oba) uses a static permittivity of 8.7 to 11.4 by axis.", "Only the nearest neighbours are listed, so longer bonds may be left out.", "The remaining notes are on the crystal's structure and ground state.", "The gap of a halide in r²SCAN is typically 25 to 35% too narrow, by our tests."], "caution": "Some of these results are doubtful; see the notes after them.", "structure": {"cell": {"a": 5.304, "b": 13.34, "c": 5.34}, "sites": [["Ba", "4d", 0.2362, 0.1008, 0.25], ["Ge", "4d", 0.1994, 0.8234, 0.25], ["O", "4c", 0.941, 0.25, 0], ["F", "4d", 0.0809, 0.4093, 0.25], ["F", "4d", 0.4902, 0.2689, 0.25], ["F", "8e", 0.321, 0.5837, 0.517]], "relaxed_in": "r²SCAN", "starting_structure": "a guess, made by putting other elements into another crystal's structure, and relaxing or resizing it with learned potentials"}, "values": {"host_band_gap_eV": 6.28, "stable_charges": [2, 0, -2], "further_charges_may_be_stable": true, "transition_levels": [{"charges": "+2/0", "above_valence_band_eV": 2.85, "below_conduction_band_eV": 3.43}, {"charges": "0/-2", "above_valence_band_eV": 4.67, "below_conduction_band_eV": 1.61}]}, "ground_state": {"method": "r²SCAN", "program": "our DFT code", "energy_above_hull_meV_per_atom": 0, "magnetic_order": "none"}, "notes_on_the_results": {"notes": ["VASP then ran HSE06 on five of the defect's structures and on the perfect cell, with the atoms held. Those are the states that were stable in r²SCAN or might become so, and the hybrid hasn't tested any other charge. The valence-band top is the perfect cell's highest level, moved by r²SCAN's step from its k-point to the true top, and the gap of 6.3 eV is HSE06's by our DFT code.", "As the Fermi level rises through the gap, the defect's charge goes from +2 to 0, then −2. (+2/0) lies 2.85 eV above the valence-band top and 3.43 eV below the conduction-band bottom. It takes more than one electron at once (negative U), and there the charge +1 lies 0.56 eV higher. (0/−2) lies 4.67 eV above the valence-band top and 1.61 eV below the conduction-band bottom. It takes more than one electron at once (negative U), and there the charge −1 lies 0.26 eV higher.", "Counting from the valence-band top, the study from r²SCAN's energies, in the same gap, has (+2/0) at 2.74 eV; (0/−2) at 4.65 eV.", "At a charge of +2, one F atom nearby moves 1.1 Å towards the site, and then has 1 Ge at 1.79 Å, while one other F atom moves 1.1 Å towards the site. At a charge of 0, its 2 nearest Ge (at first 1.81 Å away) move about 0.25 Å inwards. At a charge of −2, its 2 nearest Ge (at first 1.81 Å away) move about 0.1 Å inwards.", "The study in r²SCAN has these doubts, which the hybrid hasn't tested. With the Fermi level at the valence-band top, F on O's site and a distant vacancy of F together cost 1.4 eV less, so there this vacancy may turn into such a pair.", "HSE06 often makes so wide a gap too narrow, by a few tenths of an eV or, in the widest, by over 2 eV, so levels may lie further from one edge or both than is given, and one just inside the true gap may be missed."]}, "run_times": {"this_property": ["Our DFT code, r²SCAN single point (28 atoms, 36 k-points): 16 s on 4 vCPUs (AMD EPYC).", "Our DFT code, HSE06 single point with band energies (28 atoms, 18 k-points, bands at 2 k-points): 96 s on 16 vCPUs (Intel Xeon).", "Our DFT code, r²SCAN single point with band energies (28 atoms, 64 k-points, bands at 4 k-points): 31 s on 4 vCPUs (AMD EPYC).", "Our DFT code, r²SCAN DFPT Γ-point phonons, permittivity and Born charges with their ground state (28 atoms, 36 k-points, further k-points of its own for the field's response): 82 s on 16 vCPUs (Intel Xeon).", "pydefect, finite-size charge corrections, 18 runs: 2 to 3 s each on 4 vCPUs (AMD EPYC), summing to 40 s.", "Its runs, timed or not, include those on the perfect crystal, and the semilocal search for the defect's structures."]}}